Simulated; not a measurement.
{"formula": "Ti7VN8", "space_group": "Fm-3m", "property": "core-level shift in X-ray photoemission", "of": {"line": "Ti 2p", "reference": "titanium, in space group 194"}, "method": {"name": "r²SCAN without spin–orbit coupling, with a core electron lifted to the Fermi level on one atom in a supercell of 64 atoms, and the valence electrons relaxed (ΔSCF). Our own script subtracts the reference crystal's result", "program": "VASP 6.6.1", "known_error": "Our only tests on magnets were ten lines of Fe, Co, Ni, NiO, Co₃Sn₂S₂, CuBi₂O₄ and VN (to which r²SCAN gives moments), of which divalent Cu's lay 1.5 eV below the measured one, and the others from 0.7 below to 0.4 above, while in ionic oxides without moments most lines were about 1 eV too high."}, "notes": ["The sites of Ti are numbered as the structure lists them, and a value without a site is the mean over its atoms.", "A positive shift is a higher binding energy than the reference's. The initial-state part is from the level's depth in the ground state, and the screening part is positive where the hole is screened less well than in the reference. Satellites, vibrations and surfaces are left out.", "The level's depth is from the crystal's own cell, and the screening part from two runs of the supercell with the same settings, with the hole and without. There the hole's atom is a species of its own, and the others may have softer PAW files.", "The reference was calculated at its measured structure.", "The remaining notes are on the crystal's structure and ground state.", "r²SCAN can give a metal moments that are too large, or that the real one lacks, and can choose the wrong order."], "structure": {"cell": {"a": 8.452}, "sites": [["Ti", "4a", 0, 0, 0], ["Ti", "24d", 0, 0.25, 0.25], ["V", "4b", 0.5, 0.5, 0.5], ["N", "8c", 0.25, 0.25, 0.25], ["N", "24e", 0.249, 0, 0]], "relaxed_in": "r²SCAN", "starting_structure": "an ordered model of a disordered alloy, made by putting other elements into a structure from the Materials Project or the Crystallography Open Database and relaxing it with the learned potential PET-OMat"}, "values": {"binding_energy_from_the_fermi_level_eV": 454.81, "binding_energy_shift_eV": 1.01, "initial_state_part_eV": 1.1, "screening_part_eV": -0.09, "binding_energy_from_the_fermi_level_by_site_eV": {"Ti1": 454.96, "Ti2": 454.78}, "binding_energy_shift_by_site_eV": {"Ti1": 1.16, "Ti2": 0.98}, "initial_state_part_by_site_eV": {"Ti1": 1.1, "Ti2": 1.1}, "screening_part_by_site_eV": {"Ti1": 0.05, "Ti2": -0.12}, "counted_from": "the Fermi level", "reference_counted_from": "the Fermi level"}, "ground_state": {"method": "r²SCAN", "program": "our DFT code", "energy_above_hull_meV_per_atom": 5, "magnetic_order": "ferrimagnetic"}, "notes_on_the_results": {"notes": ["The spins were started in the crystal's ferrimagnetic order. The reference, titanium, is calculated with no moments allowed, so any shift includes what the moments themselves do."]}, "run_times": {"this_property": ["VASP, r²SCAN ground state with its core levels, 2 runs: 37 s (2 atoms, 6,776 k-points) and 4.2 min (16 atoms, 9×9×9 k-mesh, spin-polarised) on 16 vCPUs.", "VASP, r²SCAN ΔSCF core-level binding energy from a ground state and a core-hole run, 3 runs: from 8.3 min (36 atoms, 4×4×4 k-mesh) to 38 min (64 atoms, 54 k-points, spin-polarised) on 16 vCPUs (AMD EPYC), summing to 76 min.", "Together these used 22 vCPU-hours.", "Its runs, timed or not, include those on its reference."]}}